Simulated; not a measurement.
{"formula": "AgTaWO6", "space_group": "R3", "property": "Seebeck coefficient against doping and temperature", "of": {"carriers": "holes"}, "method": {"name": "Boltzmann equation at a constant relaxation time, on HSE06's bands with spin–orbit coupling, as our own script fitted them to its levels and r²SCAN's", "program": "The DFT code and BoltzTraP2 26.3.1", "known_error": "In our only tests with gaps over 1 eV in r²SCAN, on three oxides and TiCoSb, whose gaps reach 2.2 eV, it fell short of all 14 measured coefficients, typically by a third."}, "notes": ["BoltzTraP2 interpolated the bands from 517 k-points that symmetry leaves distinct, and misses further points near the edges by about 1 meV.", "Each mass is that of one parabolic band with as many holes and the same conductivity or Seebeck coefficient.", "While one sign of carrier conducts, the coefficient depends on how the relaxation time changes with energy, and not on its length. The second set of values has scattering in proportion to the density of states, which in doped crystals missed measurements by more, nearly always falling short, and sometimes had the wrong sign.", "Doping only moves the Fermi level in the static crystal's bands, which is crude at 10²¹ per cm³. Phonon drag and polarons are left out, and whether the crystal can be so doped or so heated isn't calculated.", "The remaining notes are on the crystal's structure and ground state.", "r²SCAN puts Cu's and Ag's filled d levels too high, so such a compound's gap is typically 0.8 to 1.5 eV too narrow, and can close.", "With spin–orbit coupling a gap in r²SCAN is usually too narrow, so it needn't be nearer the real one than the gap without."], "caution": "Some of these results are doubtful; see the notes after them.", "structure": {"cell": {"a": 5.444, "c": 13.562}, "sites": [["Ag", "3a", 0, 0, 0], ["Ta", "3a", 0, 0, 0.2574], ["W", "3a", 0, 0, 0.7561], ["O", "9b", 0.0035, 0.462, 0.4923], ["O", "9b", 0.1174, 0.777, 0.329]], "relaxed_in": "r²SCAN", "starting_structure": "a calculated one, made by putting other elements into a structure from the Materials Project or the Crystallography Open Database and relaxing it with the learned potential PET-OMat"}, "values": {"net_doping_per_cm3": [1e+18, 1e+19, 1e+20, 1e+21], "seebeck_coefficient_microvolt_per_K": {"300 K": [759, 561, 363, 168], "600 K": [809, 611, 412, 213], "900 K": [835, 637, 438, 239]}, "seebeck_coefficient_with_scattering_by_density_of_states_microvolt_per_K": {"300 K": [718, 520, 324, 138], "600 K": [784, 586, 388, 190], "900 K": [816, 618, 419, 220]}, "seebeck_coefficient_by_axis_microvolt_per_K": {"a": {"300 K": [759, 561, 363, 168], "600 K": [807, 608, 410, 210], "900 K": [830, 631, 433, 232]}, "c": {"300 K": [775, 578, 381, 199], "600 K": [876, 678, 480, 287], "900 K": [941, 742, 544, 349]}}, "conductivity_over_relaxation_time_1e18_per_ohm_m_s": {"300 K": [0.011, 0.11, 1.1, 10], "600 K": [0.0079, 0.079, 0.79, 7.4], "900 K": [0.0058, 0.058, 0.57, 5.4]}, "conductivity_over_relaxation_time_by_axis_1e18_per_ohm_m_s": {"a": {"300 K": [0.016, 0.16, 1.6, 15], "600 K": [0.011, 0.11, 1.1, 11], "900 K": [0.0082, 0.082, 0.82, 7.7]}, "c": {"300 K": [0.00079, 0.0079, 0.078, 0.76], "600 K": [0.00078, 0.0078, 0.078, 0.78], "900 K": [0.00086, 0.0086, 0.086, 0.87]}}, "fermi_level_below_the_valence_band_top_eV": {"300 K": [-0.17, -0.11, -0.05, 0.02], "600 K": [-0.39, -0.27, -0.15, -0.03], "900 K": [-0.63, -0.45, -0.28, -0.09]}, "conductivity_mass_in_electron_masses": {"300 K": [2.6, 2.6, 2.6, 2.8], "600 K": [3.6, 3.6, 3.6, 3.8], "900 K": [4.9, 4.9, 4.9, 5.2]}, "seebeck_mass_in_electron_masses": {"300 K": [7.8, 7.8, 7.8, 7.3], "600 K": [5.8, 5.8, 5.7, 5.3], "900 K": [4.7, 4.7, 4.7, 4.4]}, "highest_power_factor_over_relaxation_time_1e10_W_per_m_K2_s": {"300 K": 29, "600 K": 33, "900 K": 31}, "doping_at_that_power_factor_per_cm3": {"300 K": 9e+20, "600 K": 1e+21, "900 K": 1e+21}, "seebeck_coefficient_at_that_power_factor_microvolt_per_K": {"300 K": 175, "600 K": 213, "900 K": 239}, "gap_of_these_bands_eV": 3.0}, "ground_state": {"method": "r²SCAN", "program": "dft", "energy_above_hull_meV_per_atom": 26, "magnetic_order": "none"}, "notes_on_the_results": {"notes": ["The bands are r²SCAN's, corrected by a fit to HSE06's own levels at 44 k-points. Near the edges the fit misses a point that is left out of it by about 2 meV, on average.", "The bands have a gap of 3.00 eV, against a gap of 1.95 eV in r²SCAN with spin–orbit coupling.", "Within 0.3 eV of their top, the valence bands have maxima at the zone-boundary point k = (0.5, 0, 0.5) (3 valleys), at Γ (one valley, 0.20 eV lower), at a point near k = (0.38, 0.02, 0.5) (6 valleys, in one spin–orbit branch, 0.24 eV lower) and at the zone-boundary point k = (0.5, 0, 0.5) (3 valleys, in one spin–orbit branch, 0.26 eV lower). Here k is in the reciprocal axes of the conventional cell. Valleys with a barrier of under 15 meV between them count as one. Where the coupling parts the spins, a valley that is named for a point may lie beside it.", "The values without an axis are for grains of all orientations side by side. It can conduct under 5% as well along c as it does at best, so the coefficient there is of little use.", "The highest power factor is sought among the dopings of 10¹⁷ to 10²¹ per cm³ that give the coefficient the carriers' own sign, and leave the Fermi level within 0.5 eV of the gap. At 600 and 900 K it is still rising at one of those limits."]}, "run_times": {"this_property": ["r²SCAN+SOC single point with band energies, 6 runs (9 atoms, 98 k-points): from 5 s (bands at 10 k-points) to 37 s (bands at 148 k-points) on 16 vCPUs, summing to 2.3 min.", "r²SCAN+SOC single point with band energies (9 atoms, 98 k-points, bands at 6 k-points): 23 s on 4 vCPUs (Intel Xeon).", "Gaussian-process model of a hybrid's correction to the bands, 3 runs: 5 to 6 s each on 4 vCPUs (Intel Xeon), summing to 17 s.", "HSE06+SOC single point with band energies, 2 runs (9 atoms, 50 k-points, light settings): 71 s (bands at 19 k-points) and 2.4 min (bands at 15 k-points) on 16 vCPUs.", "BoltzTraP2, band interpolation and Boltzmann transport (9 atoms, 18 bands, 517 irreducible k-points): 15 s on 4 vCPUs (Intel Xeon).", "BoltzTraP2, band interpolation and search for valleys (9 atoms, 18 bands, 517 irreducible k-points): 5 s on 4 vCPUs (Intel Xeon).", "Together these used 98 vCPU-minutes."]}}